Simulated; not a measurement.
{"formula": "Ag2GaAlSe4", "space_group": "I-4", "property": "point defect", "of": {"defect": "N on Se's site"}, "method": {"name": "r²SCAN+rVV10 supercell at one k-point, searched from several starting structures in PBEsol, corrected for its size, and set against HSE06's band edges", "program": "VASP 6.6.1, with our DFT code for the band edges and the permittivity, and pydefect 0.10.1 for the correction", "known_error": "Twenty-four acceptors' levels were 0.26 eV from measured ones on average, and mostly too deep; formation energies were 0.5 eV off for Schottky and Frenkel pairs, nearly all in halides, and a like calculation of neutral oxygen vacancies was 0.8 eV off."}, "notes": ["Charges from +1 to −1 were calculated, in a supercell of 48 atoms whose images lie 10.9 Å apart. There, at one mean-value k-point, away from Γ, VASP relaxed eight defect structures with PBEsol, and then, with r²SCAN+rVV10, the best at each charge that the defect held. A relaxation stops, often at its first step in the second functional, once it is predicted to gain under 4 meV more in the first or 8 meV in the second, and that gain is counted. One that runs out of steps may have up to 50 meV left. The size correction (after Kumagai and Oba) uses a static permittivity of 9.2 to 9.4 by axis.", "N₂ is taken as no richer than at 1000 K and 1 bar, and all else is at 0 K.", "The remaining notes are on the crystal's structure and ground state.", "r²SCAN+rVV10 puts Cu's and Ag's filled d levels too high, so such a compound's gap is typically 0.6 to 1.1 eV too narrow, and can close."], "caution": "Some of these results are doubtful; see the notes after them.", "structure": {"cell": {"a": 5.985, "c": 10.886}, "sites": [["Ag", "2a", 0, 0, 0], ["Ag", "2c", 0, 0.5, 0.25], ["Ga", "2b", 0, 0, 0.5], ["Al", "2d", 0, 0.5, 0.75], ["Se", "8g", 0.2163, 0.2509, 0.6259]], "relaxed_in": "r²SCAN+rVV10", "starting_structure": "a calculated one from the Open Quantum Materials Database"}, "values": {"host_band_gap_eV": 1.88, "stable_charges": [0, -1], "further_charges_may_be_stable": true, "transition_levels": [{"charges": "0/-1", "above_valence_band_eV": null, "below_conduction_band_eV": null}], "formation_energy_with_fermi_level_at_valence_band_top_eV": {"+1": 3.7, "0": null, "-1": 3.38}, "formation_energy_with_fermi_level_in_mid_gap_eV": 2.44, "growth_for_these_energies": {"favours_the_defect": "most", "chemical_potentials_from_elements_at_0_K_eV": {"N": -1.03, "Se": -0.22}, "in_equilibrium_with": ["N₂ gas at 1000 K and 1 bar", "solid AgAlSe₂ from the Materials Project", "solid AgGaSe₂ from the Materials Project", "solid AlN from the Materials Project", "solid Ag₉GaSe₆ from the Materials Project"]}, "unpaired_electrons": {"0": 1, "-1": 0}}, "ground_state": {"method": "r²SCAN+rVV10", "program": "our DFT code", "energy_above_hull_meV_per_atom": 1, "magnetic_order": "none"}, "notes_on_the_results": {"notes": ["Aligned by the mean electrostatic potential, HSE06's valence-band top lies 0.38 eV below r²SCAN+rVV10's, and its conduction-band bottom 0.22 eV above r²SCAN+rVV10's, whose gap is 1.28 eV with the supercell's settings. Unless it is said below, a deep level stays put while those edges move, so its depth changes by that edge's shift.", "It isn't clear whether one of its orbitals shifts with a band edge from r²SCAN to HSE06, which leaves its acceptor level (between 0.01 and 0.39 eV above the valence-band top) unsettled.", "At a charge of −1, it has 1 Al at 1.81 Å, 1 Ga at 1.87 Å and 2 Ag at 2.26 Å, where Se had 1 Al at 2.39 Å, 1 Ga at 2.41 Å and 2 Ag at 2.64 Å, and lies 0.3 Å off the site. At a charge of 0, with one unpaired electron and 31% of the atoms' spin on one N and two Ag, it has 1 Al at 1.82 Å, 1 Ga at 1.89 Å and 2 Ag at 2.24 Å, where Se had 1 Al at 2.39 Å, 1 Ga at 2.41 Å and 2 Ag at 2.64 Å, and lies 0.3 Å off the site.", "These energies put the crystal 1 meV per atom above its competing phases of other formulas, which is within the functional's error, so it is taken as level with them, which narrows the chemical potentials' range or fixes them.", "At a charge of 0 the defect can capture an electron from the conduction-band bottom, which frees 1.49 eV. Its luminescence isn't settled, since its level (0/−1) turns on whether one of its orbitals moves with a band edge, which is in doubt, so these numbers are only for information. The atoms then move, by 1.2 amu^½ Å in mass-weighted distance, and give 0.09 eV to phonons, so the emission peaks at 1.40 eV. Of that relaxation, 0.06 eV is the correction for the cell's size, mostly for the ions' polarisation beyond it. The motion and its forces are only those within the cell. They relax too little within the cell for the phonons' energy to be told from noise, but by a classical estimate the band is 0.16 eV wide at half its height at 300 K. As it came, that energy is 39 meV, for a Huang–Rhys factor of 2.4, which is only for information. The two states' parabolas cross 5.3 eV up, which is the classical barrier to capture without light. Any error in HSE06's gap passes into these energies.", "These further numbers aren't settled. At a charge of 0 the search for a trapped hole found one that is bound by 0.36 eV, but only 22% of it lies on its leading atom. The distortion that traps the hole costs 0.18 eV, so that its light would peak at 1.35 eV.", "These numbers aren't settled, and are only for information. With the Fermi level at the valence-band top, the formation energy came out at 2.99 eV at a charge of 0. Counted from the valence-band top, the runs put the level (0/−1) at 0.39 eV.", "At a charge of +1, where it isn't stable, the last carriers may be the band's own, which only so small a cell holds near the defect. Only the nearest neighbours are listed, so longer bonds may be left out."]}, "run_times": {"this_property": ["Our DFT code, r²SCAN single point, 2 runs (8 atoms): 8 s (4×4×4 k-mesh) and 15 s (200 k-points) on 4 vCPUs (AMD EPYC).", "Our DFT code, r²SCAN single point with band energies, 3 runs (8 atoms): from 9 s (4×4×4 k-mesh, bands at 3 k-points) to 21 s (4×4×4 k-mesh, bands at 62 k-points) on 4 vCPUs (AMD EPYC), summing to 40 s.", "Our DFT code, HSE06 single point with band energies (8 atoms, 75 k-points, bands at 2 k-points): 57 s on 16 vCPUs (AMD EPYC).", "Our DFT code, r²SCAN DFPT Γ-point phonons, permittivity and Born charges with their ground state (8 atoms, 128 k-points, further k-points of its own for the field's response): 78 s on 16 vCPUs (AMD EPYC).", "pydefect, finite-size charge corrections, 15 runs: 2 to 3 s each on 4 vCPUs, summing to 34 s.", "Its runs, timed or not, include those on the perfect crystal, and any on an element, but not those behind its hull of competing phases."]}}